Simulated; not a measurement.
{"formula": "Bi3Te2Se2", "space_group": "C2/m", "property": "relaxed structure and formation energy", "method": {"name": "r²SCAN+rVV10", "program": "dft"}, "notes": ["A learned potential took the relaxation's first steps, and DFT finished it. No distortion of lower symmetry was looked for, except any that an order of spins or orbitals brings, so the crystal may be unstable against one.", "The hull is built from a list of measured and predicted phases of these elements, in the same method. Most of those were relaxed by a learned potential and then loosely by DFT, which in a few left the potential's cell as it was.", "Without spin–orbit coupling, which lowers free atoms of Tl, Pb, Bi and Po, the cohesive energy is too high.", "The states at the Fermi level are averaged over about 0.1 eV.", "A label such as Bi1 counts that element's sites, in the structure's order.", "The formation energy is relative to rhombohedral Bi, trigonal Te and trigonal Se.", "Our list of phases has no other structure of this formula, so none was compared."], "caution": "Some of these results are doubtful; see the notes after them.", "structure": {"cell": {"a": 16.714, "b": 4.216, "c": 7.521, "beta": 114.92}, "sites": [["Bi", "2a", 0, 0, 0], ["Bi", "4i", 0.2548, 0, 0.2358], ["Te", "4i", 0.3823, 0, 0.7005], ["Se", "4i", 0.1398, 0, 0.8273]], "relaxed_in": "r²SCAN+rVV10", "before_relaxation": {"source": "a calculated one from the Alexandria database", "space_group": "C2/m", "cell": {"a": 16.754, "b": 4.371, "c": 7.69, "beta": 116.15}, "sites": [["Bi", "2a", 0, 0, 0], ["Bi", "4i", 0.2599, 0, 0.2353], ["Te", "4i", 0.375, 0, 0.712], ["Se", "4i", 0.1379, 0, 0.8301]]}}, "values": {"formation_energy_eV_per_atom": -0.213, "energy_above_hull_meV_per_atom": 136, "cohesive_energy_eV_per_atom": 2.79, "band_gap_eV": 0.0, "states_at_fermi_level_per_eV_per_atom": 0.36, "unenhanced_sommerfeld_coefficient_mJ_per_K2_per_mol_of_atoms": 0.86, "density_g_per_cm3": 7.19, "volume_Å3_per_atom": 34.34, "magnetic_order": "none", "formation_energy_with_spin_orbit_eV_per_atom": -0.155, "band_gap_with_spin_orbit_eV": 0.0, "states_at_fermi_level_with_spin_orbit_per_eV_per_atom": 0.53, "dimensions_of_bonding": 3, "is_polar": false, "nearest_neighbours_Å": {"Bi–Se": 2.86, "Bi–Te": 3.11}, "neighbours": {"Bi1": "4 Te at 3.11 Å and 2 Se at 3.11 Å [BiTe₄Se₂ octahedron, angles 85 to 95°]", "Bi2": "3 Se (1 at 2.86 and 2 at 2.91 Å) and 3 Te (1 at 3.24 and 2 at 3.29 Å) [BiSe₃Te₃ octahedron, angles 80 to 94°]", "Te": "5 Bi (2 at 3.11, 1 at 3.24 and 2 at 3.29 Å)", "Se": "4 Bi (1 at 2.86, 2 at 2.91 and 1 at 3.11 Å)"}, "shortest_distances_of_other_pairs_Å": {"Bi–Bi": 3.86}, "lowest_mixture_of_other_formulas": [{"formula": "Bi2Te2Se", "space_group": "R-3m", "share_of_atoms": 0.714, "formation_energy_eV_per_atom": -0.343, "structure_is_from": "the Materials Project"}, {"formula": "Bi2Se3", "space_group": "R-3m", "share_of_atoms": 0.238, "formation_energy_eV_per_atom": -0.439, "structure_is_from": "the Materials Project"}, {"formula": "Bi", "share_of_atoms": 0.048}], "energy_above_that_mixture_meV_per_atom": 136}, "notes_on_the_results": {"notes": ["The values with spin–orbit coupling rest on a further run, with no atom moved. All the others leave it out. In our tests on four compounds of Pb, formation energies lay 0.12 eV per atom below measured enthalpies on average without the coupling, and 0.03 below with it. The coupling's change in the states at the Fermi level is only rough, above all near a band's edge, since its tetrahedra aren't corrected for the bands' curvature.", "Through its 4 Te and 2 Se, Bi1 shares faces with 2 Bi, edges with 2 Bi, and corners with 12 Bi (Bi–Se/Te–Bi 127 to 135°). Through its 3 Te and 3 Se, Bi2 shares a face with 1 Bi, edges with 6 Bi, and corners with 6 Bi (Bi–Se/Te–Bi 127 to 135°).", "No lower state came from starting with parallel or opposed spins.", "Spin–orbit coupling's change in the states at the Fermi level is so large that it may come from a sharp peak in the density of states, and is then unreliable."], "on_the_method": {"known_error": "On compounds with a large volume per atom in our tests, it missed measured formation enthalpies by 0.06 eV per atom and volumes by 1.7% on average. Its competing phases and elements may have used any of our builds. Put on one zero, their energies agreed within 0.13 meV per atom in nine of ten, but about one magnetic run in fifty ended in another state."}}, "run_times": {"relaxation_and_ground_state": ["The learned potential PET-MAD, first guess at the structure, which DFT may not use (7 atoms): 13 s on 4 vCPUs (AMD EPYC).", "r²SCAN+rVV10 single point, 4 runs (7 atoms): from 13 s (135 k-points, light settings) to 15 s (48 k-points, spin-polarised) on 4 vCPUs (AMD EPYC), summing to 55 s.", "r²SCAN+rVV10 single point, 7 runs: from 7 s (7 atoms, 135 k-points, spin-polarised, light settings) to 15 s (14 atoms, 80 k-points, spin-polarised, light settings) on 16 vCPUs (AMD EPYC), summing to 80 s.", "r²SCAN+rVV10 relaxation (7 atoms, 160 k-points, 12 steps): 24 s on 16 vCPUs (AMD EPYC).", "r²SCAN+rVV10 single point with band energies (7 atoms, 200 k-points, bands at 282 k-points): 13 s on 16 vCPUs (AMD EPYC).", "r²SCAN+rVV10 single point with density of states (7 atoms, 80 k-points, 640-point k-mesh for the density of states): 13 s on 16 vCPUs (AMD EPYC).", "r²SCAN+rVV10+SOC single point with density of states (7 atoms, 80 k-points, 640-point k-mesh for the density of states): 29 s on 16 vCPUs (AMD EPYC).", "Together these used 47 vCPU-minutes."]}}